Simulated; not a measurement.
{"formula": "Ca4Ag3Ga", "space_group": "Pmm2", "property": "electric field gradients and quadrupole couplings", "method": {"name": "r²SCAN", "program": "dft", "known_error": "In our tests on 74 crystals, 83 quadrupole couplings of various elements lay typically 10% from the measured ones, and within 25% four times in five, though small ones can be far off."}, "notes": ["The gradients are for atoms at rest. Vzz is the tensor's principal value of largest size. A coupling is the size of eQVzz/h, for the isotope's tabulated quadrupole moment Q (Stone, IAEA, INDC(NDS)-0833, 2021). A site's number counts its element's sites in the structure's order."], "caution": "Some of these results are doubtful; see the notes after them.", "structure": {"cell": {"a": 4.028, "b": 4.667, "c": 11.295}, "sites": [["Ca", "1a", 0, 0, 0], ["Ca", "1b", 0, 0.5, 0.2828], ["Ca", "1c", 0.5, 0, 0.4975], ["Ca", "1d", 0.5, 0.5, 0.7869], ["Ag", "1a", 0, 0, 0.7137], ["Ag", "1b", 0, 0.5, 0.5687], ["Ag", "1c", 0.5, 0, 0.2062], ["Ga", "1d", 0.5, 0.5, 0.0714]], "relaxed_in": "r²SCAN", "starting_structure": "a calculated one from the Alexandria database"}, "values": {"sites": {"Ca1": {"Vzz_1e21_V_per_m2": 0.75, "asymmetry": 0.01, "isotope": "43Ca", "quadrupole_coupling_size_MHz": 0.735, "highest_NQR_line_MHz": 0.158}, "Ca2": {"Vzz_1e21_V_per_m2": 0.19, "asymmetry": 0.49, "isotope": "43Ca", "quadrupole_coupling_size_MHz": 0.185, "highest_NQR_line_MHz": 0.039}, "Ca3": {"Vzz_1e21_V_per_m2": -0.46, "asymmetry": 0.29, "isotope": "43Ca", "quadrupole_coupling_size_MHz": 0.455, "highest_NQR_line_MHz": 0.097}, "Ca4": {"Vzz_1e21_V_per_m2": -0.49, "asymmetry": 0.15, "isotope": "43Ca", "quadrupole_coupling_size_MHz": 0.485, "highest_NQR_line_MHz": 0.104}, "Ag1": {"Vzz_1e21_V_per_m2": 5.0, "asymmetry": 0.95}, "Ag2": {"Vzz_1e21_V_per_m2": 4.79, "asymmetry": 0.61}, "Ag3": {"Vzz_1e21_V_per_m2": -11.0, "asymmetry": 0.76}, "Ga": {"Vzz_1e21_V_per_m2": 6.5, "asymmetry": 0.41, "Vzz_axis": "along a", "isotope": "69Ga", "quadrupole_coupling_size_MHz": 26.9, "highest_NQR_line_MHz": 13.8}}}, "ground_state": {"method": "r²SCAN", "program": "dft", "energy_above_hull_meV_per_atom": 23, "magnetic_order": "none"}, "notes_on_the_results": {"notes": ["By Löwdin's projections, Ga's p orbital along the axis of Vzz holds 0.79 electrons, and the two across it 1.00 each on average. These counts move charge from anions to cations, so they compare only between sites with like neighbours, and to about 0.03 electron. In our tests such counts followed large changes of a gradient, but not always those of about 10%.", "At Ca1, Ca2, Ca3, Ca4, Ag1, Ag2 and Ag3, a coarser mesh of k-points may change the gradient by up to a quarter, or by 0.04 × 10²¹ V/m² where it is small.", "Where the asymmetry is near 1, Vzz's sign and axis say little."]}, "run_times": {"this_property": ["r²SCAN single point with electric field gradients, 2 runs (8 atoms): 17 s (880 k-points) and 34 s (1,800 k-points) on 16 vCPUs (AMD EPYC).", "r²SCAN single point (8 atoms, 432 k-points): 57 s on 4 vCPUs (AMD EPYC).", "Together these used 17 vCPU-minutes."]}}